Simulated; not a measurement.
{"formula": "Ca7Ge3N2", "space_group": "Cmmm", "property": "relaxed structure and formation energy", "method": {"name": "r²SCAN", "program": "dft", "known_error": "On alloys and other crystals with few anions or none in our tests, it missed measured formation enthalpies by 0.05 eV per atom and volumes by 1.5% on average. Its competing phases and elements may have used one too. Put on one zero, their energies agreed within 0.13 meV per atom in nine of ten, but about one magnetic run in fifty ended in another state."}, "notes": ["A learned potential took the relaxation's first steps, and DFT finished it. No distortion of lower symmetry was looked for, except any that an order of spins or orbitals brings, so the crystal may be unstable against one.", "The hull is built from a list of measured and predicted phases of these elements, in the same method. Most of those were relaxed by a learned potential and then loosely by DFT, which in a few left the potential's cell as it was.", "The states at the Fermi level are averaged over about 0.1 eV.", "A label such as Ca1 counts that element's sites, in the structure's order.", "The formation energy is relative to fcc Ca, diamond Ge and N₂ molecules.", "Our list of phases has no other structure of this formula, so none was compared."], "values": {"formation_energy_eV_per_atom": -0.856, "energy_above_hull_meV_per_atom": 0, "cohesive_energy_eV_per_atom": 3.84, "band_gap_eV": 0.0, "states_at_fermi_level_per_eV_per_atom": 0.16, "unenhanced_sommerfeld_coefficient_mJ_per_K2_per_mol_of_atoms": 0.37, "density_g_per_cm3": 3.28, "volume_Å3_per_atom": 22.2, "magnetic_order": "none", "dimensions_of_bonding": 3, "is_polar": false, "nearest_neighbours_Å": {"Ca–N": 2.26, "Ge–Ge": 2.91, "Ca–Ge": 3.13}, "neighbours": {"Ca1 and Ca3": "2 N at 2.37 to 2.46 Å (172 to 180° apart), 8 Ca at 3.27 to 3.39 Å and 4 Ge at 3.31 to 3.65 Å", "Ca2": "1 N at 2.26 Å, 6 Ge (2 at 3.13 and 4 at 3.38 Å) and 6 Ca (2 at 3.32, 2 at 3.39 and 2 at 3.46 Å)", "Ca4": "2 N at 2.41 Å (169° apart), 4 Ge (2 at 3.24 and 2 at 3.67 Å) and 8 Ca (2 at 3.27, 4 at 3.37 and 2 at 3.46 Å)", "Ge1": "12 Ca (4 at 3.24, 4 at 3.31 and 4 at 3.37 Å) [cuboctahedron]", "Ge2": "2 Ge at 2.91 Å and 10 Ca at 3.13 to 3.67 Å", "N": "6 Ca at 2.26 to 2.46 Å [NCa₆ octahedron, angles 84 to 96°]"}, "lowest_mixture_of_other_formulas": [{"formula": "Ca3GeN", "space_group": "Pm-3m", "share_of_atoms": 0.833, "formation_energy_eV_per_atom": -0.866, "structure_is_from": "the Materials Project"}, {"formula": "CaGe", "space_group": "Cmcm", "share_of_atoms": 0.167, "formation_energy_eV_per_atom": -0.757, "structure_is_from": "the Materials Project"}], "energy_above_that_mixture_meV_per_atom": -8}, "structure": {"cell": {"a": 4.721, "b": 23.521, "c": 4.799}, "sites": [["Ca", "2a", 0, 0, 0], ["Ca", "4i", 0, 0.2005, 0], ["Ca", "4i", 0, 0.4029, 0], ["Ca", "4j", 0, 0.0944, 0.5], ["Ge", "2c", 0.5, 0, 0.5], ["Ge", "4j", 0, 0.2862, 0.5], ["N", "4i", 0, 0.1044, 0]], "relaxed_in": "r²SCAN", "before_relaxation": {"source": "a calculated one from the Alexandria database", "space_group": "Cmmm", "cell": {"a": 4.759, "b": 23.646, "c": 4.834}, "sites": [["Ca", "2a", 0, 0, 0], ["Ca", "4i", 0, 0.2006, 0], ["Ca", "4i", 0, 0.4022, 0], ["Ca", "4j", 0, 0.0954, 0.5], ["Ge", "2c", 0.5, 0, 0.5], ["Ge", "4j", 0, 0.2861, 0.5], ["N", "4i", 0, 0.1043, 0]]}}, "notes_on_the_results": {"notes": ["The relaxed crystal is itself among the listed phases, one from Alexandria.", "No moments survive from a start with parallel spins.", "Its electrons could fill whole bands, but these overlap the next by at least 0.72 eV."]}, "run_times": {"relaxation_and_ground_state": ["The learned potential PET-MAD, first guess at the structure, which DFT may not use (12 atoms): 14 s on 4 vCPUs (AMD EPYC).", "r²SCAN single point, 2 runs (12 atoms): 21 s (160 k-points, light settings) and 22 s (30 k-points, spin-polarised) on 4 vCPUs (AMD EPYC).", "r²SCAN single point, 2 runs (12 atoms): 10 s (160 k-points, spin-polarised, light settings) and 12 s (432 k-points) on 16 vCPUs (AMD EPYC).", "r²SCAN relaxation (12 atoms, 160 k-points, 7 steps): 20 s on 16 vCPUs (AMD EPYC).", "r²SCAN single point with band energies, 3 runs (12 atoms, 160 k-points): from 11 s (bands at 40 k-points) to 26 s (bands at 531 k-points) on 16 vCPUs (AMD EPYC), summing to 54 s.", "r²SCAN single point with band energies (12 atoms, 160 k-points, bands at 32 k-points): 22 s on 4 vCPUs (AMD EPYC).", "Together these used 31 vCPU-minutes."]}}